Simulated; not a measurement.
{"formula": "NiPt2Cu", "space_group": "R-3m", "property": "Bader charges", "method": {"name": "r²SCAN, with Bader's analysis of the density", "program": "our DFT code", "known_error": "In our tests on over 100 crystals, our DFT code's and VASP's mean charges of an element differed by 0.01 e in the median, and by about 0.3 e at most, in perchlorates, where our DFT code's match a calculation with all the electrons."}, "notes": ["A Bader charge is not an oxidation state: in a salt it's usually smaller, and in an alloy it also counts how the atoms share the space.", "Our own script averages the atoms' charges, and gives any maximum of the density on a bond between two like atoms of a non-metal or metalloid to those atoms.", "Electrons between the atoms, as in an electride, count as an atom's unless the density has a maximum there.", "The values leave out spin–orbit coupling.", "The remaining notes are on the crystal's structure and ground state.", "r²SCAN can give a metal moments that are too large, or that the real one lacks, and can choose the wrong order."], "structure": {"cell": {"a": 2.718, "c": 25.35}, "sites": [["Ni", "3a", 0, 0, 0], ["Pt", "6c", 0, 0, 0.2511], ["Cu", "3b", 0, 0, 0.5]], "relaxed_in": "r²SCAN", "starting_structure": "a calculated one from the Alexandria database"}, "values": {"mean_charges_e": {"Ni": 0.42, "Pt": -0.36, "Cu": 0.31}, "mean_basin_volumes_Å3": {"Ni": 10.5, "Pt": 16.3, "Cu": 11.0}}, "ground_state": {"method": "r²SCAN", "program": "our DFT code", "energy_above_hull_meV_per_atom": 25, "magnetic_order": "ferromagnetic"}, "run_times": {"this_property": ["Our DFT code, r²SCAN single point with Bader charges (4 atoms, 5,776 k-points, spin-polarised): 43 s on 16 vCPUs (AMD EPYC)."]}}